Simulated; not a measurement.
{"formula": "V3C2P", "space_group": "P6_3/mmc", "property": "Bader charges", "method": {"name": "r²SCAN, with Bader's analysis of the density", "program": "our DFT code", "known_error": "In our tests on over 100 crystals, our DFT code's and VASP's mean charges of an element differed by 0.01 e in the median, and by about 0.3 e at most, in perchlorates, where our DFT code's match a calculation with all the electrons."}, "notes": ["Sites are numbered by element in the order of the structure's list, and are given only where an element's atoms differ by 0.05 e or more.", "A Bader charge is not an oxidation state: in a salt it's usually smaller, and in an alloy it also counts how the atoms share the space.", "Our own script averages the atoms' charges, and gives any maximum of the density on a bond between two like atoms of a non-metal or metalloid to those atoms.", "Electrons between the atoms, as in an electride, count as an atom's unless the density has a maximum there."], "structure": {"cell": {"a": 3.022, "c": 15.647}, "sites": [["V", "2a", 0, 0, 0], ["V", "4f", "1/3", "2/3", 0.1429], ["C", "4f", "1/3", "2/3", 0.5763], ["P", "2b", 0, 0, 0.25]], "relaxed_in": "r²SCAN", "starting_structure": "a calculated one from the Open Quantum Materials Database"}, "values": {"mean_charges_e": {"V": 1.46, "C": -1.67, "P": -1.04}, "charges_of_unlike_sites_e": {"V1": 1.56, "V2": 1.4}, "mean_basin_volumes_Å3": {"V": 8.0, "C": 10.8, "P": 16.4}}, "ground_state": {"method": "r²SCAN", "program": "our DFT code", "energy_above_hull_meV_per_atom": 60, "magnetic_order": "none"}, "run_times": {"this_property": ["Our DFT code, r²SCAN single point with Bader charges (12 atoms, 1,024 k-points): 52 s on 4 vCPUs (Intel Xeon)."]}}